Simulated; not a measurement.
{"formula": "Cs2PbBe2Se4", "space_group": "C2/m", "property": "band gap", "method": {"name": "HSE06, without phonons or spin–orbit coupling, but for the values that name the coupling", "program": "dft", "known_error": "In our tests on 56 compounds of Tl, Pb or Bi, HSE06 without spin–orbit coupling missed the measured gap by 0.5 eV on average, and was usually too wide."}, "notes": ["HSE06's band edges were sought on its k-mesh, at points where the ground state's bands lie at or near their edges, and where its own levels pointed to a narrower gap. So a place that symmetry doesn't fix is usually taken from those bands, and is only rough.", "The change that spin–orbit coupling makes to the gap is from HSE06 made self-consistent with it.", "In our tests on 16 gaps under 4 eV, HSE06 with the coupling was 0.2 eV narrower than measured on average, and it can be 1 eV narrower in an ionic crystal.", "Coordinates of k are in the reciprocal axes of the conventional cell."], "values": {"band_gap_eV": 1.78, "gap_type": "indirect", "valence_top_at": "near k = (1, 0.15, −0.5)", "conduction_bottom_at": "zone-boundary point k = (0, 0, 0.5)", "least_direct_gap_eV": 2.1, "least_direct_gap_at": "near k = (0, 0.11, 0.47)", "band_gap_with_spin_orbit_eV": 1.62, "least_direct_gap_with_spin_orbit_eV": 1.93}, "structure": {"cell": {"a": 15.956, "b": 4.03, "c": 8.336, "beta": 110.74}, "sites": [["Cs", "4i", 0.1324, 0, 0.524], ["Pb", "2a", 0, 0, 0], ["Be", "4i", 0.323, 0, 0.0343], ["Se", "4i", 0.2074, 0, 0.1362], ["Se", "4i", 0.4573, 0, 0.2286]], "relaxed_in": "r²SCAN+rVV10", "starting_structure": "a calculated one from the Alexandria database"}, "ground_state": {"method": "r²SCAN+rVV10", "program": "dft", "energy_above_hull_meV_per_atom": 53, "band_gap_eV": 1.45, "band_gap_with_spin_orbit_eV": 1.29, "magnetic_order": "none"}, "run_times": {"this_property": ["HSE06 single point with band energies, 2 runs (9 atoms): 14 s (16 k-points, bands at 3 k-points) and 51 s (80 k-points, bands at 4 k-points) on 16 vCPUs (Intel Xeon).", "HSE06+SOC single point with band energies (9 atoms, 16 k-points, bands at 3 k-points): 87 s on 16 vCPUs (Intel Xeon).", "Together these used 41 vCPU-minutes."]}}